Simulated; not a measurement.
{"formula": "BiOI", "space_group": "P4/nmm", "property": "the electronic and static permittivities, Born charges and optical vibrations at Γ", "method": {"name": "the dielectric response, starting from the crystal as relaxed in PBEsol", "program": "our DFT code", "run_in": "PBEsol", "as_run": ["Our DFT code calculated the response to a field and the vibrations at Γ by perturbation theory in PBEsol, for the relaxed crystal. The k-mesh may be coarse for the vibrations. It wasn't refined further, since a small error in their forces would change the static permittivity by under 4%."], "by_quantity": ["birefringence: PBEsol, of the electrons alone, at long wavelengths; in size", "refractive index: PBEsol, of the electrons alone, at long wavelengths"], "in_general": "Perturbation theory gives the electronic permittivity and, except in most magnets, the Born charges. Where it can't take the ground state's functional, another stands in. Harmonic vibrations give the ions' part. Against measurements, r²SCAN's electronic permittivity was typically 5% off (HSE06's 2%), at worst 31% high or 66% low, and the top frequency 3%. Across 120 crystals, r²SCAN's static permittivity was typically 4% off below 20, and 21% above. Our DFT code gives the electrons' response and force constants. A repeat uses VASP. Our own scripts take slopes where runs give only forces or Berry phases, impose symmetry and sum rules, find the modes, and apply Gonze and Lee's formulas."}, "caution": "Some of these results are doubtful; see the notes after them.", "values": {"electronic_permittivity": 7.69, "static_permittivity": 40.6, "refractive_index": 2.774, "birefringence": 0.525, "lowest_optical_vibration_at_Γ_in_cm⁻¹": 53, "highest_vibration_at_Γ_without_the_longitudinal_shift_in_cm⁻¹": 437, "highest_vibration_at_Γ_with_the_longitudinal_shift_in_cm⁻¹": 480}, "structure": {"origin_choice": 2, "cell": {"a": 3.976, "c": 9.315}, "sites": [["Bi", "2c", 0.25, 0.25, 0.1317], ["O", "2a", 0.75, 0.25, 0], ["I", "2c", 0.25, 0.25, 0.6725]], "relaxed_in": "PBEsol", "starting_structure": "a measured one from the Crystallography Open Database"}, "notes_on_the_results": {"notes": ["Our DFT code calculated the response to a field and the vibrations at Γ by perturbation theory in PBEsol, for the relaxed crystal. The k-mesh may be coarse for the vibrations. It wasn't refined further, since a small error in their forces would change the static permittivity by under 4%.", "Electronic permittivity ε∞, with the ions held: 8.63 in the plane of a and b and 5.82 along c, with a mean of 7.69. Well below the gap and above the vibrations, the mean gives a refractive index of 2.774, and the birefringence is 0.525, with the lower index for a field along c.", "Born charges in e, as means over directions: Bi +5.01 (principal values +3.14, +5.94 and +5.94), O −3.30 (principal values −3.84, −3.84 and −2.21), I −1.71 (principal values −2.11, −2.11 and −0.92).", "Static permittivity, with the ions free and the cell held: 56.7 in the plane of a and b and 8.45 along c, with a mean of 40.6. Of the 32.9 that the ions add to the mean, 25.4 comes from the vibration at 53 cm⁻¹ (kinetic energy 62% I and 38% Bi) and 6.63 from that at 254 cm⁻¹ (95% O). The polar vibrations' mean frequency, weighted by what each adds and taken over inverse squares, is 60 cm⁻¹.", "Optical vibrations at Γ, without the longitudinal shift, in cm⁻¹: 53* (×2), 58 (×2), 67 (×2), 82, 95*, 152, 254* (×2), 356, 399 (×2), 437*. Those marked * are infrared-active. The lowest one's kinetic energy is 62% I and 38% Bi, and the highest one's 94% O. With the field that a long polar wave brings, the highest frequency in any direction is 480 cm⁻¹."]}, "run_times": {"this_calculation": ["Our DFT code, PBEsol DFPT Γ-point phonons, permittivity and Born charges with their ground state (6 atoms, 100 k-points, further k-points of its own for the field's response): 34 s on 4 vCPUs (AMD EPYC)."]}}